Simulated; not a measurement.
{"formula": "BaCd3Br8", "space_group": "R-3m", "property": "refractive index and optical absorption", "method": {"name": "r²SCAN+rVV10 by independent particles, moved to HSE06's gap, without excitons, local fields, phonons or spin–orbit coupling", "program": "dft", "known_error": "In our tests on 54 crystals with direct gaps over 1.2 eV, it missed the refractive index measured below the gap by 3% on average, while Abbe numbers were about a quarter too high, and absorption near the edge was often only half the measured."}, "notes": ["Local fields would lower the index and the absorption most for light polarised perpendicular to its layers. In our tests on four layered semiconductors, that index less the one within the layers was 0.2 to 0.6 too high, so a large birefringence may be half the real one, and a small one many times too small or of the wrong sign.", "The onsets share the error of HSE06's gap. In our tests on 31 oxides and halides of Zn, Cd, Ga, In, Ge, Sn or Sb, HSE06's gap was nearly always narrower than the measured one, by 0.55 eV on average.", "The remaining notes are on the crystal's structure and ground state.", "The gap of a halide in r²SCAN+rVV10 is typically 25 to 35% too narrow, by our tests."], "caution": "Some of these results are doubtful; see the notes after them.", "values": {"refractive_index_at_long_wavelengths": 1.93, "electronic_permittivity": 3.72, "refractive_index_at_589_nm": 1.98, "refractive_index_at_589_nm_by_polarisation": {"across c": 1.99, "along c": 1.96}, "birefringence_at_long_wavelengths": 0.035, "birefringence_at_589_nm": 0.035, "abbe_number": 24, "onset_of_direct_absorption_at_1_per_μm_eV": 3.87, "onset_above_band_gap_eV": 0.15, "onset_of_direct_absorption_at_10_per_μm_eV": 4.78, "direct_absorption_at_589_nm_per_μm": 0, "efficiency_of_an_ideal_solar_cell_0.5_μm_thick_by_direct_absorption_percent": 0.2}, "structure": {"cell": {"a": 8.423, "c": 18.663}, "sites": [["Ba", "3a", 0, 0, 0], ["Cd", "9e", 0.5, 0, 0], ["Br", "6c", 0, 0, 0.2501], ["Br", "18h", 0.1478, 0.8522, 0.5826]], "relaxed_in": "r²SCAN+rVV10", "starting_structure": "a calculated one from the Alexandria database"}, "ground_state": {"method": "r²SCAN+rVV10", "program": "dft", "energy_above_hull_meV_per_atom": 86, "magnetic_order": "none"}, "notes_on_the_results": {"notes": ["Every transition is moved up by 0.67 eV, which makes the least direct gap 3.77 eV, as in HSE06. The band gap in HSE06 is 3.72 eV, and without phonons nothing is absorbed between the two.", "The transition across r²SCAN+rVV10's least direct gap, at Γ, is forbidden or nearly so: its Kane energy 2|p|²/m is under 0.01 eV. The first transition at that point whose mean Kane energy is 1 eV or more lies 0.04 eV higher.", "Some polarisation reaches 1 per μm at 3.81 eV, and at 4.05 eV all of them do, a spread of 0.24 eV. By axis, it is first reached at 4.05 eV across c and 3.81 eV along c.", "Up to 11 eV, the mean ε₂, smoothed by 0.1 eV, has peaks of 5.8 at 7.3 eV and 5.4 at 9.3 eV.", "Spin–orbit coupling, which is left out, narrows the band gap by 0.07 eV, and may move the onsets by as much."]}, "run_times": {"this_property": ["HSE06 single point with band energies (12 atoms, 16 k-points, bands at 2 k-points): 28 s on 16 vCPUs (Intel Xeon).", "r²SCAN+rVV10 single point with independent-particle optics (12 atoms, 50 k-points, 135 bands, k·p interpolation between the k-points): 76 s on 4 vCPUs (Intel Xeon).", "r²SCAN+rVV10 single point with independent-particle optics (12 atoms, 50 k-points, 1 k-point for the optics, 33 empty bands): 41 s on 4 vCPUs (Intel Xeon).", "Together these used 15 vCPU-minutes."]}}